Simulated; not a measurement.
{"formula": "RbLi7Si2O8", "space_group": "C2/m", "property": "elastic stiffness", "method": {"name": "r²SCAN, from the stresses under strains of about 1% with the atoms relaxed, at 0 K", "program": "dft", "known_error": "In our tests of r²SCAN on semiconductors and insulators without moments, the bulk modulus was typically 6% from the measured one (167 crystals), and the shear modulus 4%, mostly too high (57)."}, "notes": ["The constants are the independent ones, in Voigt's notation, with x along a and y in the plane of a and b.", "The first three moduli are a polycrystal's, as Hill's means of Reuss's and Voigt's bounds, and they give the sound speeds and the Debye temperature. The hydrostatic bulk modulus is a single crystal's, in the limit of zero pressure. The minimum conductivity is Cahill's estimate of what vibrations alone would carry in the same solid fully disordered, at high temperature, and isn't the crystal's.", "An elastically stable crystal can still have unstable vibrations.", "The remaining notes are on the crystal's structure and ground state.", "The gap in r²SCAN is typically 20 to 30% too narrow, by our tests."], "values": {"bulk_modulus_GPa": 69.5, "shear_modulus_GPa": 41.9, "young_modulus_GPa": 105, "poisson_ratio": 0.25, "elastically_stable": true, "elastic_constants_GPa": {"C11": 128, "C12": 43.3, "C13": 28.0, "C22": 134, "C23": 46.9, "C33": 129, "C44": 43.1, "C55": 37.2, "C66": 41.0, "C15": 9.0, "C25": 2.1, "C35": -7.2, "C46": 2.4}, "density_g_per_cm3": 2.77, "hydrostatic_bulk_modulus_GPa": 69.2, "bulk_modulus_bounds_GPa": [69.2, 69.8], "shear_modulus_bounds_GPa": [41.3, 42.5], "universal_anisotropy_index": 0.15, "bulk_over_shear_modulus": 1.66, "young_moduli_along_x_y_z_GPa": [111, 108, 109], "linear_compressibilities_along_x_y_z_per_TPa": [5.37, 3.95, 5.12], "longitudinal_sound_speed_km_per_s": 6.73, "transverse_sound_speed_km_per_s": 3.89, "mean_sound_speed_km_per_s": 4.32, "debye_temperature_K": 585, "minimum_lattice_thermal_conductivity_W_per_m_K": 1.7}, "structure": {"cell": {"a": 15.568, "b": 6.341, "c": 7.73, "beta": 90.54}, "sites": [["Rb", "4i", 0.2446, 0, 0.4689], ["Li", "2a", 0, 0, 0], ["Li", "2b", 0, 0.5, 0], ["Li", "4i", 0.0672, 0, 0.2897], ["Li", "4i", 0.3569, 0, 0.1343], ["Li", "8j", 0.0687, 0.2542, 0.633], ["Li", "8j", 0.1843, 0.2572, 0.1322], ["Si", "4i", 0.1468, 0, 0.861], ["Si", "4i", 0.4296, 0, 0.7066], ["O", "4i", 0.0522, 0, 0.7641], ["O", "4i", 0.1279, 0, 0.0697], ["O", "4i", 0.384, 0, 0.8975], ["O", "4i", 0.467, 0, 0.2506], ["O", "8j", 0.0984, 0.2831, 0.3944], ["O", "8j", 0.1965, 0.2172, 0.8063]], "relaxed_in": "r²SCAN", "starting_structure": "a calculated one from the Materials Project"}, "ground_state": {"method": "r²SCAN", "program": "dft", "energy_above_hull_meV_per_atom": 0, "magnetic_order": "none"}, "run_times": {"this_property": ["r²SCAN relaxation in a fixed cell for the elastic constants, 9 runs (36 atoms, 50 k-points): from 13 s (3 steps) to 32 s (6 steps) on 16 vCPUs, summing to 3.6 min."]}}